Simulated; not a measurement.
{"formula": "Ba4SiAs4", "space_group": "P4_2/nmc", "property": "Bader charges", "method": {"name": "r²SCAN+rVV10, with Bader's analysis of the density", "program": "our DFT code", "known_error": "In our tests on over 100 crystals, our DFT code's and VASP's mean charges of an element differed by 0.01 e in the median, and by about 0.3 e at most, in perchlorates, where our DFT code's match a calculation with all the electrons."}, "notes": ["A Bader charge is not an oxidation state: in a salt it's usually smaller, and in an alloy it also counts how the atoms share the space.", "Our own script averages the atoms' charges, and gives any maximum of the density on a bond between two like atoms of a non-metal or metalloid to those atoms."], "caution": "The crystal's structure or ground state is in some doubt; see the notes after the results.", "structure": {"origin_choice": 2, "cell": {"a": 9.333, "c": 6.796}, "sites": [["Ba", "8g", 0.25, 0.019, 0.5671], ["Si", "2a", 0.75, 0.25, 0.75], ["As", "8g", 0.25, 0.533, 0.0564]], "relaxed_in": "r²SCAN+rVV10", "starting_structure": "a calculated one from the Alexandria database"}, "values": {"mean_charges_e": {"Ba": 1.32, "Si": 0.77, "As": -1.52}, "mean_basin_volumes_Å3": {"Ba": 29.8, "Si": 14.0, "As": 40.7}}, "ground_state": {"method": "r²SCAN+rVV10", "program": "our DFT code", "energy_above_hull_meV_per_atom": 31, "magnetic_order": "none"}, "notes_on_the_results": {"notes": ["The remaining notes are on the crystal's structure and ground state.", "The crystal lies 31 meV per atom above another structure of this formula, a measured one (COD 1536002) in space group P-43n.", "At its size, the gap in r²SCAN+rVV10 is typically 20 to 40% too narrow, by our tests, and can be under half the real one."]}, "run_times": {"this_property": ["Our DFT code, r²SCAN+rVV10 single point with Bader charges (18 atoms, 72 k-points): 49 s on 4 vCPUs (AMD EPYC)."]}}